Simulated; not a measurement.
{"formula": "Ba2CaBiO6", "space_group": "R-3", "property": "band gap", "method": {"name": "HSE06, without phonons or spin–orbit coupling", "program": "dft", "known_error": "In our tests HSE06 and r²SCAN disagreed on which magnets are half-metals, as on Co₂MnSi and Co₂FeSi, and we have no test of one spin's gap against measurement."}, "notes": ["HSE06 exaggerates a metal's splitting of the spins, and can make a half-metal of one that really has no such gap, or no moments.", "The calculation keeps the crystal's symmetry, so it could miss a gap that needs orbitals or charges to order, or atoms to pair.", "The remaining notes are on the crystal's structure and ground state.", "r²SCAN can give a metal moments that are too large, or that the real one lacks, and can choose the wrong order."], "caution": "The crystal's structure or ground state is in some doubt; see the notes after the results.", "structure": {"cell": {"a": 6.154, "c": 14.79}, "sites": [["Ba", "6c", 0, 0, 0.2508], ["Ca", "3a", 0, 0, 0], ["Bi", "3b", 0, 0, 0.5], ["O", "18f", 0.017, 0.4559, 0.2472]], "relaxed_in": "r²SCAN", "starting_structure": "a calculated one from the Open Quantum Materials Database"}, "values": {"band_gap_eV": 0.0, "gap_of_one_spin_eV": 4.15, "sizes_of_the_largest_moments_within_atomic_spheres_μB": {"O": 0.17}}, "ground_state": {"method": "r²SCAN", "program": "dft", "energy_above_hull_meV_per_atom": 69, "band_gap_eV": 0.0, "band_gap_with_spin_orbit_eV": 0.0, "magnetic_order": "ferromagnetic", "kind_of_order_is_decided_in_this_method": false}, "notes_on_the_results": {"notes": ["It is a half-metal in HSE06: the majority spin has a gap of 4.15 eV, with the Fermi level about 0.5 eV above the gap's lower edge.", "In r²SCAN it is a half-metal too.", "The remaining notes are on the crystal's structure and ground state.", "The magnetic order is undecided, since the lowest states are too close to rank with confidence.", "The crystal's carriers and moments are those of holes in its anions' p bands. A functional without exact exchange spreads such holes too far, and so can a hybrid on the same symmetric structure. A real crystal would probably trap them, on single anions or in bonds between two, and not be a magnetic metal."]}, "run_times": {"this_property": ["HSE06 single point with band energies (10 atoms, 98 k-points, bands at 9 k-points, spin-polarised): 53 s on 16 vCPUs (AMD EPYC)."]}}